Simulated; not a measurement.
{"formula": "Ag2O", "space_group": "Ibam", "property": "effective masses", "method": {"name": "r²SCAN without spin–orbit coupling or phonons, as the bare bands' conductivity masses, averaged over each edge's carriers at 300 K", "program": "The DFT code and BoltzTraP2 26.3.1"}, "notes": ["A carrier's mass is the harmonic mean over directions.", "The distance to the next band is the least at one k-point, among the states within 0.1 eV of the edge.", "Coordinates of k are in the reciprocal axes of the conventional cell.", "The remaining notes are on the crystal's structure and ground state.", "r²SCAN puts Cu's and Ag's filled d levels too high, so such a compound's gap is typically 0.8 to 1.5 eV too narrow, and can close."], "caution": "Some of these results are doubtful; see the notes after them.", "structure": {"cell": {"a": 6.641, "b": 9.551, "c": 6.255}, "sites": [["Ag", "4a", 0, 0, 0.25], ["Ag", "4d", 0.5, 0, 0], ["Ag", "8e", 0.25, 0.25, 0.25], ["O", "8j", 0.2241, 0.1057, 0]], "relaxed_in": "r²SCAN", "starting_structure": "a calculated one from the Materials Project"}, "values": {"electron_mass_mₑ": 0.84, "electron_masses_by_direction_mₑ": {"along c": 0.66, "along a": 0.97, "along b": 0.99}, "electron_density_of_states_mass_mₑ": 0.97, "effective_density_of_conduction_states_at_300_K_per_cm3": 2.4e+19, "conduction_bottom_at": "Γ", "distance_to_the_next_conduction_band_eV": 2.0, "hole_mass_mₑ": 0.96, "hole_masses_by_direction_mₑ": {"along c": 0.58, "along a": 1.4, "along b": 1.4}, "hole_density_of_states_mass_mₑ": 1.1, "effective_density_of_valence_states_at_300_K_per_cm3": 3e+19, "valence_top_at": "zone-boundary point k = (0, 1, 0)", "distance_to_the_next_valence_band_eV": 0.29}, "measured": ["Measured on Ag2O (Pn-3m): electron mass 0.7 m_e."], "ground_state": {"method": "r²SCAN", "program": "dft", "energy_above_hull_meV_per_atom": 16, "magnetic_order": "none"}, "notes_on_the_results": {"notes": ["The gap of these bands, 0.30 eV, is well under HSE06's with spin–orbit coupling, 0.91, so their edges may be other states than the real ones, or have other shapes.", "The remaining notes are on the crystal's structure and ground state.", "The crystal lies 16 meV per atom above another structure of this formula, a measured one (COD 1010486) in space group Pn-3m."], "on_the_method": {"known_error": "These bands' gap is far from HSE06's, which our tests don't cover, and a light band's mass can then be off by a factor of two or more."}}, "run_times": {"this_property": ["r²SCAN single point with band energies (12 atoms, 5×5×5 k-mesh, bands at 58 k-points): 30 s on 4 vCPUs (Intel Xeon).", "r²SCAN single point with band energies, 4 runs (12 atoms, 5×5×5 k-mesh): from 9 s (bands at 320 k-points) to 23 s (bands at 251 k-points) on 16 vCPUs, summing to 64 s.", "BoltzTraP2, band interpolation and Boltzmann transport (12 atoms, 4 bands, 499 irreducible k-points): 5 s on 4 vCPUs (AMD EPYC).", "Together these used 19 vCPU-minutes."]}}